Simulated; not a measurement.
{"formula": "Cu2ZnSnS4", "space_group": "I-42m", "property": "lattice thermal conductivity", "of": {"temperature_K": 300}, "method": {"name": "the phonons' Boltzmann equation with three-phonon, four-phonon and isotope scattering, and wave-like tunnelling between branches, on forces from r²SCAN", "program": "The DFT code, phono3py 4.13 and FourPhonon 1.3, with our own scripts for the force constants", "known_error": "In our test of r²SCAN near 300 K on 44 crystals that are bonded in three dimensions, it lay typically 13% above single crystals' measured values and 50% above polycrystals', and one in ten was off by a factor of 2."}, "notes": ["The crystal is taken as perfectly ordered, and any mixing of its elements on one kind of site, as in a solid solution, would usually lower the conductivity, and greatly if their masses differ widely.", "The conductivity is a mean over directions, for the perfect lattice as it is at 0 K, whether or not that survives to this temperature.", "The force constants were fitted to the forces in 140 randomly displaced supercells, with Born charges found by perturbation theory with r²SCAN.", "The strongest bonds set the cubic forces' share, which says little of a loosely held atom.", "The carriers' medians are weighted by the heat that each mode carries, and that of the free path needn't be the product of the other two. These medians follow whichever modes still carry the heat, so more scattering can raise them.", "Branches are counted from the lowest at each wavevector.", "The phonons' mesh has 1,210 wavevectors, and a listed mode's share of the heat is that of all its equivalent wavevectors together. The modes nearest Γ also stand for the longer waves that the mesh misses, so their shares, and those of the lowest frequencies, depend on the mesh. The four-phonon rates are sampled at random, so the lifetime and share of a mode that is scattered mostly that way can be far off.", "Tunnelling between branches is in the conductivity, and is left out of the shares of the heat and of the medians. Tunnelling isn't calculated again for any figure in grains, with one isotope or without four-phonon scattering.", "The grains' walls are taken to scatter every phonon.", "Wavevectors q are in the reciprocal axes of the conventional cell.", "The values leave out spin–orbit coupling.", "The remaining notes are on the crystal's structure and ground state.", "The ground state's two gaps alone don't show whether spin–orbit coupling has inverted the bands.", "r²SCAN puts Cu's and Ag's filled d levels too high, so such a compound's gap is typically 0.6 to 1.1 eV too narrow, and can close."], "values": {"conductivity_W_per_m_K": 9.8, "conductivity_by_axis_W_per_m_K": {"a": 10, "b": 10, "c": 9.4}, "isotopically_pure_conductivity_W_per_m_K": 9.9, "conductivity_in_100_nm_grains_W_per_m_K": 4.1, "lattice_thermal_diffusivity_mm2_per_s": 5.1, "isochoric_heat_capacity_MJ_per_m3_K": 1.91, "heat_carriers": {"median_free_path_nm": 180, "median_speed_km_per_s": 2.5, "median_lifetime_ps": 70, "percent_of_heat_capacity_that_carries_half_the_heat": 0.57}, "frequency_below_which_heat_is_carried_cm-1": {"50%": 40, "90%": 82}, "percent_of_heat_by_frequency_cm-1": {"0 to 20": 13, "20 to 40": 37, "40 to 60": 30, "60 to 80": 9, "80 to 100": 4, "100 to 120": 4, "over 120": 3}, "percent_of_heat_by_branch": {"1": 36, "2": 28, "3": 23, "4": 1, "5": 1, "6": 2, "7 to 24": 9}, "modes_that_carry_the_most_heat": [{"branch": 3, "at": "q = (1/11, 0, 0)", "equivalent_wavevectors": 4, "frequency_cm-1": 26, "speed_km_per_s": 4.7, "lifetime_ps": 200, "percent_of_heat": 6.8}, {"branch": 3, "at": "q = (1/11, 0, 1/5)", "equivalent_wavevectors": 8, "frequency_cm-1": 42, "speed_km_per_s": 4.8, "lifetime_ps": 71, "percent_of_heat": 4.8}, {"branch": 1, "at": "q = (1/11, 0, 1/5)", "equivalent_wavevectors": 8, "frequency_cm-1": 17, "speed_km_per_s": 2.1, "lifetime_ps": 270, "percent_of_heat": 3.3}, {"branch": 3, "at": "q = (0, 0, 1/5)", "equivalent_wavevectors": 2, "frequency_cm-1": 30, "speed_km_per_s": 4.7, "lifetime_ps": 160, "percent_of_heat": 3.3}, {"branch": 3, "at": "q = (1/11, 1/11, 0)", "equivalent_wavevectors": 4, "frequency_cm-1": 41, "speed_km_per_s": 4.9, "lifetime_ps": 86, "percent_of_heat": 2.9}, {"branch": 2, "at": "q = (1/11, 0, 0)", "equivalent_wavevectors": 4, "frequency_cm-1": 17, "speed_km_per_s": 3.0, "lifetime_ps": 200, "percent_of_heat": 2.8}, {"branch": 2, "at": "q = (1/11, 0, 1/5)", "equivalent_wavevectors": 8, "frequency_cm-1": 26, "speed_km_per_s": 3.0, "lifetime_ps": 110, "percent_of_heat": 2.8}, {"branch": 1, "at": "q = (1/11, 0, 0)", "equivalent_wavevectors": 4, "frequency_cm-1": 16, "speed_km_per_s": 2.8, "lifetime_ps": 210, "percent_of_heat": 2.7}], "heat_capacity_weighted_anharmonic_linewidth_percent_of_frequency": 2.0, "cubic_forces_at_classical_thermal_displacements_percent_of_harmonic": 21, "four_phonon_percent_of_heat_carrying_phonons_scattering": 19, "tunnelling_percent_of_conductivity": 2}, "measured": ["Measured: thermal conductivity 3 W/(m K) (300 K, measured total conductivity of a poor electrical conductor)."], "structure": {"cell": {"a": 5.404, "c": 10.855}, "sites": [["Cu", "4d", 0, 0.5, 0.25], ["Zn", "2a", 0, 0, 0], ["Sn", "2b", 0, 0, 0.5], ["S", "8i", 0.2424, 0.2424, 0.1328]], "relaxed_in": "r²SCAN", "starting_structure": "a calculated one from the Materials Project"}, "ground_state": {"method": "r²SCAN", "program": "dft", "energy_above_hull_meV_per_atom": 5, "magnetic_order": "none"}, "notes_on_the_results": {"notes": ["The conductivity would be 24% higher without four-phonon scattering, and unchanged in the relaxation-time approximation.", "Our own correction for the longest sound waves, which phono3py's mesh samples poorly, gives 15% of the conductivity.", "A separate calculation of its harmonic spectrum, by frozen waves, found no imaginary mode at its own wavevectors."]}, "run_times": {"this_property": ["Drawing of randomly displaced supercells: 1 s on 4 vCPUs (AMD EPYC).", "r²SCAN single point, 144 runs: from 10 s (24 atoms, 32 k-points) to 48 s (40 atoms, 72 k-points) on 16 vCPUs, summing to 44 min.", "r²SCAN DFPT permittivity and Born charges with their ground state (8 atoms, 245 k-points, 245-point k-mesh for the density and further k-points of its own for the field's response): 35 s on 16 vCPUs (AMD EPYC).", "phono3py and FourPhonon, phonon Boltzmann transport with three-phonon scattering and randomly sampled four-phonon processes, after a fit of force constants to given forces (8 atoms, 1,210 three-phonon q-points): 3.0 min on 16 vCPUs (AMD EPYC).", "Together these used 13 vCPU-hours."]}}